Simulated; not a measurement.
{"formula": "CaMgAgZn", "space_group": "F-43m", "property": "relaxed structure and formation energy", "method": {"name": "r²SCAN", "program": "dft", "known_error": "On alloys and other crystals with few anions or none in our tests, it missed measured formation enthalpies by 0.05 eV per atom and volumes by 1.5% on average. Its competing phases and elements may have used any of our builds. Put on one zero, their energies agreed within 0.13 meV per atom in nine of ten, but about one magnetic run in fifty ended in another state."}, "notes": ["A learned potential took the relaxation's first steps, and DFT finished it. No distortion of lower symmetry was looked for, except any that an order of spins or orbitals brings, so the crystal may be unstable against one.", "The hull is built from a list of measured and predicted phases of these elements, in the same method. Most of those were relaxed by a learned potential and then loosely by DFT, which in a few left the potential's cell as it was.", "In our tests the cohesive energies of 22 transition metals missed by 0.4 eV per atom on average, and a compound carries its elements' errors in proportion.", "The states at the Fermi level are averaged over about 0.1 eV.", "Our list of phases has no other structure of this formula, so none was compared."], "structure": {"cell": {"a": 6.975}, "sites": [["Ca", "4a", 0, 0, 0], ["Mg", "4b", 0.5, 0.5, 0.5], ["Ag", "4c", 0.25, 0.25, 0.25], ["Zn", "4d", 0.75, 0.75, 0.75]], "relaxed_in": "r²SCAN", "before_relaxation": {"source": "a calculated one from the Alexandria database", "space_group": "F-43m", "cell": {"a": 7.039}, "sites": [["Ca", "4a", 0, 0, 0], ["Mg", "4b", 0.5, 0.5, 0.5], ["Ag", "4c", 0.25, 0.25, 0.25], ["Zn", "4d", 0.75, 0.75, 0.75]]}}, "values": {"formation_energy_eV_per_atom": -0.194, "energy_above_hull_meV_per_atom": 78, "cohesive_energy_eV_per_atom": 2.23, "band_gap_eV": 0.0, "states_at_fermi_level_per_eV_per_atom": 0.5, "unenhanced_sommerfeld_coefficient_mJ_per_K2_per_mol_of_atoms": 1.18, "density_g_per_cm3": 4.65, "volume_Å3_per_atom": 21.21, "magnetic_order": "none", "dimensions_of_bonding": 3, "is_polar": false, "nearest_neighbours_Å": {"Ca–Ag": 3.02, "Mg–Ag": 3.02, "Mg–Zn": 3.02}, "neighbours": {"Ca": "4 Ag at 3.02 Å, 4 Zn at 3.02 Å and 6 Mg at 3.49 Å", "Mg": "4 Ag at 3.02 Å, 4 Zn at 3.02 Å and 6 Ca at 3.49 Å", "Ag": "4 Mg at 3.02 Å, 4 Ca at 3.02 Å and 6 Zn at 3.49 Å", "Zn": "4 Mg at 3.02 Å, 4 Ca at 3.02 Å and 6 Ag at 3.49 Å"}, "lowest_mixture_of_other_formulas": [{"formula": "CaZn2", "space_group": "Imma", "share_of_atoms": 0.375, "formation_energy_eV_per_atom": -0.318, "structure_is_from": "the Materials Project"}, {"formula": "CaMgAg", "space_group": "Pnma", "share_of_atoms": 0.375, "formation_energy_eV_per_atom": -0.267, "structure_is_from": "OQMD"}, {"formula": "MgAg", "space_group": "Pm-3m", "share_of_atoms": 0.25, "formation_energy_eV_per_atom": -0.211, "structure_is_from": "the Materials Project"}], "energy_above_that_mixture_meV_per_atom": 78}, "notes_on_the_results": {"notes": ["The formation energy is relative to fcc Ca, hcp Mg, fcc Ag and hcp Zn.", "No lower state came from starting with parallel or opposed spins."]}, "run_times": {"relaxation_and_ground_state": ["The learned potential PET-MAD, first guess at the structure, which DFT may not use (4 atoms): 12 s on 4 vCPUs (Intel Xeon).", "r²SCAN single point, 9 runs: from 4 s (4 atoms, 7×7×7 k-mesh, light settings) to 16 s (8 atoms, 256 k-points, spin-polarised, light settings) on 4 vCPUs (AMD EPYC), summing to 66 s.", "r²SCAN relaxation, 2 runs (4 atoms, 4 steps): 9 s (432 k-points) and 15 s (14×14×14 k-mesh) on 4 vCPUs (AMD EPYC).", "r²SCAN single point with band energies (4 atoms, 8×8×8 k-mesh, bands at 96 k-points): 10 s on 4 vCPUs (AMD EPYC).", "Together these used 7.5 vCPU-minutes."]}}